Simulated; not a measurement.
{"formula": "SiPN3", "space_group": "P2_1", "property": "relaxed structure and formation energy", "method": {"name": "r²SCAN", "program": "dft", "known_error": "On compounds other than oxides and halides in our tests, it missed measured formation enthalpies by 0.06 eV per atom and volumes by 1.6% on average. Its competing phases and elements may have used any of our builds. Put on one zero, their energies agreed within 0.13 meV per atom in nine of ten, but about one magnetic run in fifty ended in another state."}, "notes": ["A learned potential took the relaxation's first steps, and DFT finished it. No distortion of lower symmetry was looked for, except any that an order of spins or orbitals brings, so the crystal may be unstable against one.", "The hull is built from a list of measured and predicted phases of these elements, in the same method. Most of those were relaxed by a learned potential and then loosely by DFT, which in a few left the potential's cell as it was.", "A label such as N1 counts that element's sites, in the structure's order.", "The relaxed crystal is itself among the listed phases, one from the Materials Project.", "The gap in r²SCAN is typically 20 to 30% too narrow, by our tests."], "structure": {"cell": {"a": 5.252, "b": 4.674, "c": 5.253, "beta": 119.66}, "sites": [["Si", "2a", 0.1746, 0, 0.1754], ["P", "2a", 0.4921, 0.4924, 0.1643], ["N", "2a", 0.1667, 0.3537, 0.0698], ["N", "2a", 0.273, 0.9318, 0.5176], ["N", "2a", 0.4145, 0.8385, 0.0685]], "relaxed_in": "r²SCAN", "before_relaxation": {"source": "a calculated one from the Materials Project", "space_group": "P2_1", "cell": {"a": 5.276, "b": 4.697, "c": 5.293, "beta": 119.73}, "sites": [["Si", "2a", 0.1746, 0, 0.1761], ["P", "2a", 0.4939, 0.4917, 0.1656], ["N", "2a", 0.1675, 0.3548, 0.0728], ["N", "2a", 0.2692, 0.9295, 0.5168], ["N", "2a", 0.4155, 0.8385, 0.0693]]}}, "values": {"formation_energy_eV_per_atom": -0.814, "energy_above_hull_meV_per_atom": 10, "cohesive_energy_eV_per_atom": 5.3, "band_gap_eV": 4.92, "gap_is_direct": false, "least_direct_gap_eV": 5.01, "density_g_per_cm3": 3.0, "volume_Å3_per_atom": 11.21, "magnetic_order": "none", "dimensions_of_bonding": 3, "is_polar": true, "nearest_neighbours_Å": {"P–N": 1.53, "Si–N": 1.64}, "neighbours": {"Si": "4 N at 1.64 to 1.78 Å [SiN₄ tetrahedron, angles 102 to 119°]", "P": "4 N at 1.53 to 1.69 Å", "N1": "1 P at 1.66 Å and 2 Si at 1.74 and 1.75 Å", "N2": "1 P at 1.53 Å and 1 Si at 1.64 Å (P–N–Si 144°)", "N3": "2 P at 1.68 and 1.69 Å and 1 Si at 1.78 Å"}, "shortest_distances_of_other_pairs_Å": {"Si–Si": 2.98}, "lowest_mixture_of_other_formulas": [{"formula": "P3N5", "space_group": "C2/c", "share_of_atoms": 0.533, "formation_energy_eV_per_atom": -0.421, "structure_is_from": "the Materials Project"}, {"formula": "Si3N4", "space_group": "P6_3/m", "share_of_atoms": 0.467, "formation_energy_eV_per_atom": -1.283, "structure_is_from": "the Materials Project"}], "energy_above_that_mixture_meV_per_atom": 10}, "notes_on_the_results": {"notes": ["Through its 4 N, Si shares corners with 2 Si (Si–N–Si 117°) and 5 P. Through its 4 N, P shares corners with 5 Si and 2 P (P–N–P 121°).", "The formation energy is relative to diamond Si, black P (measured enthalpies usually start from red P or else from white P, which lies higher) and N₂ molecules.", "Another structure of this formula, one from the Materials Project in space group Cc, lies 8 meV per atom above the crystal.", "No moments survive from a start with parallel spins.", "The band gap is indirect, from a point near k = (0, 0.31, 0) to the zone-boundary point k = (0, 0.5, 0). At their nearest, the two edges' k-points lie 0.26 Å⁻¹ apart. The least direct gap lies at a point near k = (0.07, 0.44, −0.06). Here k is in the reciprocal axes of the conventional cell."]}, "run_times": {"relaxation_and_ground_state": ["The learned potential PET-MAD, first guess at the structure, which DFT may not use (10 atoms): 14 s on 4 vCPUs (AMD EPYC).", "r²SCAN single point, 2 runs (10 atoms): 10 s (96 k-points, spin-polarised) and 16 s (320 k-points) on 4 vCPUs (AMD EPYC).", "r²SCAN relaxation (10 atoms, 96 k-points, 6 steps): 19 s on 4 vCPUs (AMD EPYC).", "r²SCAN single point with band energies, 3 runs (10 atoms, 96 k-points): from 9 s (bands at 30 k-points) to 20 s (bands at 173 k-points) on 4 vCPUs (AMD EPYC), summing to 40 s.", "Together these used 6.6 vCPU-minutes."]}}